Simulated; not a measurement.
{"step": "Zr(CH3O)* + H* → Zr* + CH3OH*", "face": "D0₂₃-ZrAl₃(110)", "about": "Part of a network of reactions for the thermal atomic layer deposition of ZrAl3 on itself. The slab was cut from the crystal at rev-vdW-DF2's lattice (a = 4.007, c = 17.296 Å), and is 8.6 Å thick, with its lowest 57% of atoms held and Al outermost. In rev-vdW-DF2 it had the lowest surface energy of 26 endings of 5 low-index faces that aren't polar, each in its smallest cell, at chemical potentials midway between those of the film's equilibria with its two neighbouring solids. In rev-vdW-DF2's tests of this slab with Cl, CO and an adatom, a finer k-mesh than the energies' moved an energy of adsorption by up to 0.03 eV (1.9%), a wider cell (where the site was the same) by 0.01 eV (0.7%), and more held layers by 0.05 eV (3.6%), where the percentages are of those energies' mean size. The film is taken to be this form of the crystal, though it may grow in another, or be amorphous.", "method": "Plane-wave PAW DFT in our DFT code. rev-vdW-DF2 made the structures and vibrations, from starts that learned potentials proposed, and r²SCAN+rVV10, optB88-vdW and RPBE are single points on those structures. optB88-vdW is close kin to rev-vdW-DF2, so their agreement shows little, and RPBE has no dispersion, so it binds large fragments too weakly. A star marks what is adsorbed. Each fragment is alone in its cell on a clean face, where a film that grows is crowded and rough. Energies are electronic, with no zero-point energy unless they say so. The slab is Al66Zr18, with its lowest 48 atoms held, in a cell of 1.47 nm² by 27.5 Å, with a dipole correction. Its k-mesh is 2×2 shifted for structures and 3×3 shifted for energies, which are extrapolated from a Gaussian smearing of 0.2 eV. Each energy had a search for lower electronic states. rev-vdW-DF2's also tested for a magnet, and the other methods have spin only where it found one. Wavenumbers are with the slab held still, so by the reduced mass the stretch of a bond to one of its atoms is too low, by up to about half where that atom is much the lighter. Reactants and products are each at their lowest found, and apart, from runs that aren't among those timed here. Atoms count as bonded within 1.22 times the sum of their covalent radii plus 0.1 Å, and hollows of different stacking aren't told apart.", "search": "The learned potential PET-MAD began 18 scans and 40 guesses with the bonds half made, and refined the lowest, which it also tried at 24 other places. Another learned potential climbed from 32 copies of the lowest tops. DFT tried 2 of the lowest paths, and a lower one may exist. Moves between sites and conformers are taken to be faster than the step. One calculator jumped between all these structures, which is the likely cause of any warning on its trajectory's energy.", "known_errors": ["Against 15 barriers of small molecules on Ru, Rh, Ir and NiAl, derived from measurements (three are those of functionals that match molecular beams, one of them RPBE), the mean absolute error was 0.41 eV (46% of the mean size) in rev-vdW-DF2, 0.50 (55%) in r²SCAN+rVV10, 0.35 (39%) in optB88-vdW and 0.16 (18%) in RPBE. On average rev-vdW-DF2 put the 7 from the gas 0.56 eV (77%) too low, the 5 splittings on the surface 0.29 eV (31%) too low and the 3 recombinations 0.28 eV (22%) too high. In rev-vdW-DF2, 29 differences between them of over 0.2 eV (0.87 on average) were 58% off, and 86% had the right sign. So rev-vdW-DF2 missed our pass mark (0.2 eV and 25%, with differences under 50% off and 85% right in sign). RPBE met it. Trends between faces are barely tested. No measured case had a halogen, a precursor or a large ligand, or was on Mo or a silicide.", "In all 26 whole reactions that were checked against tabulated enthalpies (of metal halides, carbonyls and RuO₄), all four methods put the way from the gaseous precursor to the film too far uphill, by a mean 1.6 to 1.9 eV a molecule (47% to 57% of the mean size). Their spread doesn't show this error, and how it's shared among the steps is unknown.", "A random 162 steps were searched again on PET-MAD alone, about three times as hard and from another seed. In rev-vdW-DF2 its top was over 0.1 eV lower (about 14% of a typical barrier) in 24, and that much higher in 11. Only 10 of the lower ones were converged saddles that lead to the products, and those were at most 0.5 eV lower.", "As a test of the program alone, VASP made r²SCAN+rVV10 single points on the same structures for 1099 steps of smaller fragments without spin. Its barriers differed from our DFT code's by a mean 0.004 eV (0.6% of their mean size), and by at most 0.03."], "outcome": "The top is a saddle that was converged on DFT's forces, with a negative curvature along its mode. DFT relaxations from its two sides gave the structures before and after it. Those could stop at 0.05 eV/Å, so either may be a shelf and no true minimum. It's the highest point of a path of several stages, not all of which DFT followed.", "top_above_the_reactants_eV": {"rev-vdW-DF2": 2.15, "r²SCAN+rVV10": 2.19, "optB88-vdW": 2.21, "RPBE": 2.2, "range": "0.06 eV, 3% of their mean size (0.06 eV without RPBE)"}, "reaction_energy_eV": {"rev-vdW-DF2": 1.79, "r²SCAN+rVV10": 1.78, "optB88-vdW": 1.85, "RPBE": 1.86, "range": "0.08 eV, 4% of their mean size (0.07 eV without RPBE)", "signs": "agree"}, "rates": {"about": "By transition-state theory, at kT/h over the highest in free energy of the top and the two sides, with no tunnelling, diffusion or count of equivalent paths. Where two fragments meet, a constant is per site, and is to be multiplied by both coverages. The adsorbate's atoms vibrate harmonically on a rigid slab, with imaginary modes and those under 50 cm⁻¹ raised to that, which understates the entropy of what is loosely bound.", "°C": [200, 300, 400], "forward": {"rev-vdW-DF2_zero_point_change_to_the_top_eV": 0.14, "rev-vdW-DF2_prefactor_over_the_top_at_300_°C_per_s": "1.3e+12", "log10_rate_constant_per_s": {"rev-vdW-DF2": [-12.3, -8.0, -5.0], "r²SCAN+rVV10": [-12.7, -8.3, -5.3], "optB88-vdW": [-12.9, -8.5, -5.5], "RPBE": [-12.8, -8.4, -5.4], "range": [0.6, 0.5, 0.5], "range_without_RPBE": [0.6, 0.5, 0.5]}}, "backward": {"rev-vdW-DF2_zero_point_change_to_the_top_eV": -0.02, "rev-vdW-DF2_prefactor_over_the_top_at_300_°C_per_s": "3.3e+12", "log10_rate_constant_per_s": {"rev-vdW-DF2": [8.8, 9.5, 9.9], "r²SCAN+rVV10": [8.4, 9.1, 9.6], "optB88-vdW": [8.8, 9.5, 9.9], "RPBE": [9.1, 9.7, 10.2], "range": [0.7, 0.6, 0.6], "range_without_RPBE": [0.4, 0.4, 0.3]}}}, "in_rev-vdW-DF2": {"apart": {"Zr(CH3O)*": "Zr to 5 Al", "H*": "H to 2 Al", "Zr*": "Zr to 5 Al and 2 Zr", "CH3OH*": "O to 1 Al"}, "along_the_path": {"before": {"eV_against_the_top_on_the_structures_mesh": -0.82, "parting_Zr1–O6_Å": 2.28, "forming_O6–H7_Å": 0.99, "bonded": "Zr to 5 Al and 1 Zr"}, "top": {"eV_against_the_top_on_the_structures_mesh": 0.0, "parting_Zr1–O6_Å": 3.04, "forming_O6–H7_Å": 0.98, "bonded": "Zr to 5 Al and 2 Zr; O to 1 Al"}, "after": {"eV_against_the_top_on_the_structures_mesh": -0.02, "parting_Zr1–O6_Å": 3.48, "forming_O6–H7_Å": 0.98, "bonded": "Zr to 5 Al and 2 Zr; O to 1 Al"}}, "at_the_top": {"bonds_to_the_slab_Å": {"Zr1–Al(s)": [2.66, 2.8, 2.83, 2.86, 2.86], "Zr1–Zr(s)": [3.79, 3.83], "O6–Al(s)": [2.25]}, "own_bonds_Å": {"C2–H3": 1.1, "C2–H4": 1.1, "C2–H5": 1.1, "C2–O6": 1.46, "O6–H7": 0.98}, "bader_charge_e": 0.48, "bader_charges_e": {"Zr1": 0.6, "C2": 0.42, "H3": 0.04, "H4": 0.04, "H5": 0.02, "O6": -1.19, "H7": 0.55}, "work_function_eV": {"clean": 4.21, "with_it": 3.3}, "d_band_centre_of_the_bonded_atoms_when_clean_eV": 1.24, "largest_move_of_a_slab_atom_Å": 0.44, "wavenumbers_cm-1": "40i 60 101 111 125 145 147 178 189 545 904 1011 1121 1258 1403 1435 1440 2945 3028 3052 3479", "structure_Å": "Zr1 0.00 0.00 1.11; C2 0.61 -3.80 3.16; H3 1.14 -4.68 2.78; H4 -0.47 -3.97 3.09; H5 0.89 -3.59 4.20; O6 0.89 -2.64 2.33; H7 1.85 -2.43 2.34; Zr(s) -1.86 -2.10 -1.44; Zr(s) 2.08 1.93 -1.46; Al(s) 0.03 0.01 -1.55; Al(s) 0.57 -2.58 0.10; Al(s) 2.56 -0.50 0.11; Al(s) -0.50 2.51 -0.16; Al(s) -2.49 0.48 -0.20"}}, "run_times": ["a search for a fragment's poses with the learned potential PET-MAD (90 atoms): 628 s on 16 vCPUs (AMD EPYC).", "a search for a step's saddles with the learned potential PET-MAD (91 atoms): 2,627 s on 16 vCPUs (Intel Xeon).", "rev-vdW-DF2 search for a saddle and its ends in our DFT code, with the learned potential PET-MAD choosing the steps (91 atoms): 1,236 s on 16 vCPUs (AMD EPYC).", "rev-vdW-DF2 relaxation of a slab in our DFT code (84 atoms): 34 s on 16 vCPUs (Intel Xeon).", "rev-vdW-DF2 single point on a slab in our DFT code, with a search for lower electronic states, 3 runs (84 to 91 atoms): 20 to 343 s each on 16 vCPUs (AMD EPYC).", "r²SCAN+rVV10 single point on a slab in our DFT code, with a search for lower electronic states, 2 runs (84 to 91 atoms): 112 to 381 s each on 16 vCPUs (AMD EPYC, Intel Xeon).", "optB88-vdW single point on a slab in our DFT code, with a search for lower electronic states, 2 runs (84 to 91 atoms): 71 to 157 s each on 16 vCPUs (AMD EPYC, Intel Xeon).", "RPBE single point on a slab in our DFT code, with a search for lower electronic states, 2 runs (84 to 91 atoms): 30 to 39 s each on 16 vCPUs (AMD EPYC).", "searches for saddles and their ends with a learned potential, and not DFT (91 atoms): 32 s on one shared H100.", "rev-vdW-DF2 force constants of an adsorbate by finite differences in our DFT code, 2 runs (91 atoms): 230 to 371 s each on 16 vCPUs (AMD EPYC)."]}